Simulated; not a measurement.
{"material": "amorphous Ge₀.₇Y₀.₃O₁.₈₅ on GaN", "family": "amorphous insulators on GaN and silicon carbide", "design": {"channel": "GaN", "host": "Ge", "guest": "Y", "share": 0.3, "nitrogen": 0}, "what": "one periodic stack of amorphous Ge₀.₇Y₀.₃O₁.₈₅ and GaN(0001), with two interfaces", "formula": "Ga120Y12Ge28H18N120O83", "method": "Quenched from the melt with the learned potential PET-MAD, and partly relaxed in r²SCAN with the channel's inner planes held. The barriers use this stack's line-up, HSE06 edges for the channel, and dielectric-dependent PBE0 edges for the vibrating glass. The channel is two mirrored halves, whose backs are capped with hydrogen and face each other across a gap.", "check_against_measurements": {"summary": "Barriers for holes were compared with 18 photoemission values from three groups, mostly of simple oxides on GaN. A change of insulator within one group's values was 0.63 eV off, against 1.03 eV for predicting no change, but among the metal oxides alone it was hardly better than predicting no change. Barriers for electrons failed the same check (1.6 eV off, no better than no change), and oxynitrides, the interface's own dipole and the other properties are unchecked.", "properties": {"barrier for holes": {"bar": "missed, with an error in a change of 0.63 eV, where 0.5 was allowed and predicting no change gives 1.03", "least_change_taken_as_resolved": "0.65 eV"}}, "failed": {"barrier for electrons": "an error in a change of 1.63 eV, against a bar of 0.50 and 1.60 for predicting no change"}}, "known_limit": "Against 12 measured cases on GaN and SiC, ten of this method's conduction edges were within about 0.8 eV, as often high as low. MgO's was about 3 eV too low, and that of an oxide of Al and Ti 1.5 eV too high. So a change in the barrier for electrons between insulators was no better than predicting none.", "caveats": ["By our own rule, a cell is partly crystallised if its cations' strongest Bragg peak is over half a perfect crystal's. Glassy ones have 0.15 to 0.4 of it, and some lie between.", "The hybrid's gaps of these glasses can miss those of real films by about 2 eV either way. Silica's is 9.9 eV against a measured 8.9 (Afanas'ev and Stesmans, 2000), and MgO's barriers on GaN are 2.3 eV for holes and 0.1 for electrons, against a measured 1.2 and 2.8 (Supardan and colleagues, 2019)."], "quench_ps": 13.8, "partly_crystallised": false, "strongest_bragg_peak_of_the_cations": 0.305, "barriers_ev": {"electrons": 1.495, "holes": 1.427}, "r2scan_gap_at_one_k_point_ev": 1.752, "largest_force_left_ev_angstrom": 0.071, "structure_from_learned_potential": {"lattice_angstrom": [[9.567, 5.524, 0.0], [-9.567, 5.524, 0.0], [0.0, 0.0, 48.394]], "sites_fractional": [["Ga", 0.0027, 0.5029, 0.5809], ["Ga", 0.1705, 0.8358, 0.5792], ["Ga", 0.9993, 0.001, 0.5801], ["Ga", 0.1726, 0.3393, 0.5808], ["Ga", 0.3316, 0.6678, 0.5785], ["Ga", 0.335, 0.1651, 0.5806], ["Ga", 0.5035, 0.5041, 0.5795], ["Ga", 0.6682, 0.8296, 0.5782], ["Ga", 0.4999, 0.9981, 0.5787], ["Ga", 0.6682, 0.3285, 0.5791], ["Ga", 0.8349, 0.6636, 0.5798], ["Ga", 0.8328, 0.1619, 0.5791], ["N", 0.1651, 0.6671, 0.5657], ["N", 0.3355, 0.0011, 0.5657], ["N", 0.1691, 0.1691, 0.5676], ["N", 0.3374, 0.5036, 0.5659], ["N", 0.5013, 0.8325, 0.5664], ["N", 0.502, 0.3342, 0.5675], ["N", 0.6707, 0.6649, 0.5655], ["N", 0.8336, 0.9982, 0.5655], ["N", 0.6677, 0.1631, 0.5658], ["N", 0.8343, 0.4963, 0.5666], ["N", 0.0014, 0.834, 0.5675], ["N", 0.0001, 0.3333, 0.5681], ["Ga", 0.1661, 0.6666, 0.5259], ["Ga", 0.3335, 0.0004, 0.5259], ["Ga", 0.1672, 0.1673, 0.5269], ["Ga", 0.3339, 0.5003, 0.526], ["Ga", 0.5001, 0.8332, 0.526], ["Ga", 0.5001, 0.3334, 0.5267], ["Ga", 0.6671, 0.666, 0.5258], ["Ga", 0.8336, 0.9999, 0.5258], ["Ga", 0.6669, 0.1662, 0.5258], ["Ga", 0.8338, 0.4995, 0.5263], ["Ga", 0.0, 0.8334, 0.5266], ["Ga", 0.0003, 0.3338, 0.5269], ["N", 0.0, 0.5, 0.5129], ["N", 0.1667, 0.8333, 0.5129], ["N", 0.0, 0.0, 0.5129], ["N", 0.1667, 0.3333, 0.5129], ["N", 0.3333, 0.6667, 0.5129], ["N", 0.3333, 0.1667, 0.5129], ["N", 0.5, 0.5, 0.5129], ["N", 0.6667, 0.8333, 0.5129], ["N", 0.5, 0.0, 0.5129], ["N", 0.6667, 0.3333, 0.5129], ["N", 0.8333, 0.6667, 0.5129], ["N", 0.8333, 0.1667, 0.5129], ["Ga", 0.0, 0.5, 0.4724], ["Ga", 0.1667, 0.8333, 0.4724], ["Ga", 0.0, 0.0, 0.4724], ["Ga", 0.1667, 0.3333, 0.4724], ["Ga", 0.3333, 0.6667, 0.4724], ["Ga", 0.3333, 0.1667, 0.4724], ["Ga", 0.5, 0.5, 0.4724], ["Ga", 0.6667, 0.8333, 0.4724], ["Ga", 0.5, 0.0, 0.4724], ["Ga", 0.6667, 0.3333, 0.4724], ["Ga", 0.8333, 0.6667, 0.4724], ["Ga", 0.8333, 0.1667, 0.4724], ["N", 0.1667, 0.6667, 0.4592], ["N", 0.3333, 1.0, 0.4592], ["N", 0.1667, 0.1667, 0.4592], ["N", 0.3333, 0.5, 0.4592], ["N", 0.5, 0.8333, 0.4592], ["N", 0.5, 0.3333, 0.4592], ["N", 0.6667, 0.6667, 0.4592], ["N", 0.8333, 1.0, 0.4592], ["N", 0.6667, 0.1667, 0.4592], ["N", 0.8333, 0.5, 0.4592], ["N", 0.0, 0.8333, 0.4592], ["N", 1.0, 0.3333, 0.4592], ["Ga", 0.1667, 0.6667, 0.4188], ["Ga", 0.3333, 1.0, 0.4188], ["Ga", 0.1667, 0.1667, 0.4188], ["Ga", 0.3333, 0.5, 0.4188], ["Ga", 0.5, 0.8333, 0.4188], ["Ga", 0.5, 0.3333, 0.4188], ["Ga", 0.6667, 0.6667, 0.4188], ["Ga", 0.8333, 1.0, 0.4188], ["Ga", 0.6667, 0.1667, 0.4188], ["Ga", 0.8333, 0.5, 0.4188], ["Ga", 0.0, 0.8333, 0.4188], ["Ga", 1.0, 0.3333, 0.4188], ["N", 0.0, 0.5, 0.4055], ["N", 0.1667, 0.8333, 0.4055], ["N", 0.0, 0.0, 0.4055], ["N", 0.1667, 0.3333, 0.4055], ["N", 0.3333, 0.6667, 0.4055], ["N", 0.3333, 0.1667, 0.4055], ["N", 0.5, 0.5, 0.4055], ["N", 0.6667, 0.8333, 0.4055], ["N", 0.5, 0.0, 0.4055], ["N", 0.6667, 0.3333, 0.4055], ["N", 0.8333, 0.6667, 0.4055], ["N", 0.8333, 0.1667, 0.4055], ["Ga", 0.0, 0.5, 0.3651], ["Ga", 0.1667, 0.8333, 0.3651], ["Ga", 0.0, 0.0, 0.3651], ["Ga", 0.1667, 0.3333, 0.3651], ["Ga", 0.3333, 0.6667, 0.3651], ["Ga", 0.3333, 0.1667, 0.3651], ["Ga", 0.5, 0.5, 0.3651], ["Ga", 0.6667, 0.8333, 0.3651], ["Ga", 0.5, 0.0, 0.3651], ["Ga", 0.6667, 0.3333, 0.3651], ["Ga", 0.8333, 0.6667, 0.3651], ["Ga", 0.8333, 0.1667, 0.3651], ["N", 0.1667, 0.6667, 0.3519], ["N", 0.3333, 1.0, 0.3519], ["N", 0.1667, 0.1667, 0.3519], ["N", 0.3333, 0.5, 0.3519], ["N", 0.5, 0.8333, 0.3519], ["N", 0.5, 0.3333, 0.3519], ["N", 0.6667, 0.6667, 0.3519], ["N", 0.8333, 1.0, 0.3519], ["N", 0.6667, 0.1667, 0.3519], ["N", 0.8333, 0.5, 0.3519], ["N", 0.0, 0.8333, 0.3519], ["N", 1.0, 0.3333, 0.3519], ["H", 0.3333, 1.0, 0.3308], ["H", 0.1667, 0.1667, 0.3308], ["H", 0.3333, 0.5, 0.3308], ["H", 0.5, 0.8333, 0.3308], ["H", 0.6667, 0.6667, 0.3308], ["H", 0.6667, 0.1667, 0.3308], ["H", 0.8333, 0.5, 0.3308], ["H", 0.0, 0.8333, 0.3308], ["H", 1.0, 0.3333, 0.3308], ["Ga", 0.9976, 0.4955, 0.0007], ["Ga", 0.1668, 0.8308, 0.999], ["Ga", 0.998, 0.0001, 0.0012], ["Ga", 0.169, 0.3431, 0.0006], ["Ga", 0.334, 0.6645, 0.0001], ["Ga", 0.3347, 0.165, 0.0061], ["Ga", 0.4994, 0.4998, 0.9989], ["Ga", 0.6641, 0.8321, 0.0009], ["Ga", 0.4989, 1.0, 0.9993], ["Ga", 0.6666, 0.3329, 0.9991], ["Ga", 0.8367, 0.6662, 0.9972], ["Ga", 0.8305, 0.1644, 0.0015], ["N", 0.1642, 0.6639, 0.0126], ["N", 0.3294, 0.9961, 0.0143], ["N", 0.1677, 0.1708, 0.0119], ["N", 0.3387, 0.5034, 0.0145], ["N", 0.5004, 0.8363, 0.014], ["N", 0.5, 0.3332, 0.0131], ["N", 0.6693, 0.6641, 0.0117], ["N", 0.8331, 0.9986, 0.0147], ["N", 0.6646, 0.1675, 0.0132], ["N", 0.8334, 0.501, 0.013], ["N", 0.0004, 0.8329, 0.0121], ["N", 0.9971, 0.3306, 0.0142], ["Ga", 0.1665, 0.6662, 0.0532], ["Ga", 0.333, 0.9978, 0.0544], ["Ga", 0.1656, 0.1675, 0.054], ["Ga", 0.3348, 0.5013, 0.054], ["Ga", 0.5003, 0.834, 0.0537], ["Ga", 0.502, 0.3352, 0.054], ["Ga", 0.6676, 0.6663, 0.0528], ["Ga", 0.8327, 0.9997, 0.0542], ["Ga", 0.6662, 0.1668, 0.0534], ["Ga", 0.8336, 0.5006, 0.0532], ["Ga", 0.9996, 0.8322, 0.053], ["Ga", 0.9992, 0.3331, 0.054], ["N", 0.0, 0.5, 0.0669], ["N", 0.1667, 0.8333, 0.0669], ["N", 0.0, 0.0, 0.0669], ["N", 0.1667, 0.3333, 0.0669], ["N", 0.3333, 0.6667, 0.0669], ["N", 0.3333, 0.1667, 0.0669], ["N", 0.5, 0.5, 0.0669], ["N", 0.6667, 0.8333, 0.0669], ["N", 0.5, 0.0, 0.0669], ["N", 0.6667, 0.3333, 0.0669], ["N", 0.8333, 0.6667, 0.0669], ["N", 0.8333, 0.1667, 0.0669], ["Ga", 0.0, 0.5, 0.1073], ["Ga", 0.1667, 0.8333, 0.1073], ["Ga", 0.0, 0.0, 0.1073], ["Ga", 0.1667, 0.3333, 0.1073], ["Ga", 0.3333, 0.6667, 0.1073], ["Ga", 0.3333, 0.1667, 0.1073], ["Ga", 0.5, 0.5, 0.1073], ["Ga", 0.6667, 0.8333, 0.1073], ["Ga", 0.5, 0.0, 0.1073], ["Ga", 0.6667, 0.3333, 0.1073], ["Ga", 0.8333, 0.6667, 0.1073], ["Ga", 0.8333, 0.1667, 0.1073], ["N", 0.1667, 0.6667, 0.1206], ["N", 0.3333, 1.0, 0.1206], ["N", 0.1667, 0.1667, 0.1206], ["N", 0.3333, 0.5, 0.1206], ["N", 0.5, 0.8333, 0.1206], ["N", 0.5, 0.3333, 0.1206], ["N", 0.6667, 0.6667, 0.1206], ["N", 0.8333, 1.0, 0.1206], ["N", 0.6667, 0.1667, 0.1206], ["N", 0.8333, 0.5, 0.1206], ["N", 0.0, 0.8333, 0.1206], ["N", 1.0, 0.3333, 0.1206], ["Ga", 0.1667, 0.6667, 0.161], ["Ga", 0.3333, 1.0, 0.161], ["Ga", 0.1667, 0.1667, 0.161], ["Ga", 0.3333, 0.5, 0.161], ["Ga", 0.5, 0.8333, 0.161], ["Ga", 0.5, 0.3333, 0.161], ["Ga", 0.6667, 0.6667, 0.161], ["Ga", 0.8333, 1.0, 0.161], ["Ga", 0.6667, 0.1667, 0.161], ["Ga", 0.8333, 0.5, 0.161], ["Ga", 0.0, 0.8333, 0.161], ["Ga", 1.0, 0.3333, 0.161], ["N", 0.0, 0.5, 0.1742], ["N", 0.1667, 0.8333, 0.1742], ["N", 0.0, 0.0, 0.1742], ["N", 0.1667, 0.3333, 0.1742], ["N", 0.3333, 0.6667, 0.1742], ["N", 0.3333, 0.1667, 0.1742], ["N", 0.5, 0.5, 0.1742], ["N", 0.6667, 0.8333, 0.1742], ["N", 0.5, 0.0, 0.1742], ["N", 0.6667, 0.3333, 0.1742], ["N", 0.8333, 0.6667, 0.1742], ["N", 0.8333, 0.1667, 0.1742], ["Ga", 0.0, 0.5, 0.2147], ["Ga", 0.1667, 0.8333, 0.2147], ["Ga", 0.0, 0.0, 0.2147], ["Ga", 0.1667, 0.3333, 0.2147], ["Ga", 0.3333, 0.6667, 0.2147], ["Ga", 0.3333, 0.1667, 0.2147], ["Ga", 0.5, 0.5, 0.2147], ["Ga", 0.6667, 0.8333, 0.2147], ["Ga", 0.5, 0.0, 0.2147], ["Ga", 0.6667, 0.3333, 0.2147], ["Ga", 0.8333, 0.6667, 0.2147], ["Ga", 0.8333, 0.1667, 0.2147], ["N", 0.1667, 0.6667, 0.2279], ["N", 0.3333, 1.0, 0.2279], ["N", 0.1667, 0.1667, 0.2279], ["N", 0.3333, 0.5, 0.2279], ["N", 0.5, 0.8333, 0.2279], ["N", 0.5, 0.3333, 0.2279], ["N", 0.6667, 0.6667, 0.2279], ["N", 0.8333, 1.0, 0.2279], ["N", 0.6667, 0.1667, 0.2279], ["N", 0.8333, 0.5, 0.2279], ["N", 0.0, 0.8333, 0.2279], ["N", 1.0, 0.3333, 0.2279], ["H", 0.3333, 1.0, 0.249], ["H", 0.1667, 0.1667, 0.249], ["H", 0.3333, 0.5, 0.249], ["H", 0.5, 0.8333, 0.249], ["H", 0.6667, 0.6667, 0.249], ["H", 0.6667, 0.1667, 0.249], ["H", 0.8333, 0.5, 0.249], ["H", 0.0, 0.8333, 0.249], ["H", 1.0, 0.3333, 0.249], ["O", 0.2081, 0.5663, 0.6617], ["O", 0.0199, 0.2839, 0.9214], ["O", 0.67, 0.219, 0.7143], ["O", 0.5032, 0.9335, 0.7074], ["Y", 0.9418, 0.1679, 0.8856], ["O", 0.1172, 0.5587, 0.8171], ["Y", 0.0058, 0.2483, 0.7075], ["Ge", 0.6396, 0.147, 0.6358], ["O", 0.7859, 0.7186, 0.8587], ["O", 0.1872, 0.8127, 0.787], ["O", 0.0483, 0.0014, 0.8902], ["O", 0.6302, 0.7534, 0.7097], ["O", 0.7531, 0.8535, 0.8136], ["O", 0.6097, 0.4531, 0.8023], ["Ge", 0.6704, 0.926, 0.8366], ["O", 0.8178, 0.974, 0.8596], ["Ge", 0.867, 0.03, 0.6379], ["Y", 0.1257, 0.8518, 0.6977], ["O", 0.3508, 0.1567, 0.6183], ["O", 0.5483, 0.256, 0.9016], ["O", 0.3742, 0.4734, 0.8188], ["O", 0.6723, 0.5929, 0.6629], ["O", 0.517, 0.4204, 0.8562], ["Ge", 0.821, 0.9995, 0.9511], ["Y", 0.3971, 0.282, 0.8146], ["O", 0.4987, 0.3432, 0.7032], ["O", 0.5509, 0.7735, 0.8533], ["Y", 0.1492, 0.383, 0.8222], ["Ge", 0.7452, 0.4444, 0.7854], ["Y", 0.5843, 0.6007, 0.8297], ["O", 0.8028, 0.0483, 0.7092], ["O", 0.7774, 0.433, 0.6628], ["O", 0.5003, 0.1453, 0.6581], ["Ge", 0.1902, 0.6998, 0.6409], ["O", 0.008, 0.1565, 0.6618], ["O", 0.1707, 0.5781, 0.9211], ["Ge", 0.6578, 0.0719, 0.6984], ["O", 0.1811, 0.8559, 0.9609], ["O", 0.3242, 0.3565, 0.6576], ["Ge", 0.4445, 0.3041, 0.883], ["Y", 0.0495, 0.9089, 0.9307], ["O", 0.6705, 0.3725, 0.9623], ["O", 0.0482, 0.2303, 0.7491], ["O", 0.1912, 0.2134, 0.7003], ["O", 0.9809, 0.0025, 0.9627], ["O", 0.0882, 0.5429, 0.7612], ["O", 0.461, 0.473, 0.9623], ["O", 0.6881, 0.8226, 0.6156], ["Ge", 0.15, 0.0885, 0.862], ["O", 0.506, 0.5236, 0.6178], ["O", 0.8264, 0.1479, 0.9637], ["O", 0.9546, 0.9001, 0.7026], ["O", 0.9582, 0.6517, 0.7218], ["Y", 0.6711, 0.775, 0.8937], ["O", 0.3668, 0.7348, 0.9656], ["Ge", 0.3449, 0.9666, 0.9417], ["O", 0.4572, 0.6522, 0.9166], ["Y", 0.4126, 0.7103, 0.6972], ["Y", 0.4843, 0.1869, 0.7386], ["O", 0.7201, 0.3358, 0.8548], ["O", 0.6725, 0.3025, 0.6173], ["O", 0.377, 0.8641, 0.9176], ["Y", 0.5395, 0.3699, 0.649], ["O", 0.0591, 0.9631, 0.8346], ["O", 0.0152, 0.5485, 0.619], ["O", 0.3234, 0.4945, 0.7145], ["Ge", 0.3527, 0.358, 0.7137], ["O", 0.6563, 0.5936, 0.9141], ["O", 0.8761, 0.6643, 0.958], ["O", 0.4667, 0.6562, 0.6557], ["O", 0.3304, 0.2752, 0.7475], ["O", 0.4818, 0.0562, 0.9644], ["O", 0.9005, 0.603, 0.7915], ["O", 0.2676, 0.0464, 0.9242], ["O", 0.7624, 0.3038, 0.7985], ["O", 0.7257, 0.1199, 0.6642], ["O", 0.1867, 0.3768, 0.6175], ["O", 0.7682, 0.8879, 0.6615], ["Ge", 0.0744, 0.6306, 0.7904], ["O", 0.0921, 0.0, 0.7665], ["Ge", 0.3369, 0.0104, 0.6395], ["O", 0.9887, 0.0155, 0.6175], ["O", 0.3812, 0.1129, 0.7831], ["Ge", 0.2305, 0.9641, 0.7687], ["Ge", 0.88, 0.8721, 0.8403], ["O", 0.3706, 0.3625, 0.9082], ["Ge", 0.3068, 0.5165, 0.6385], ["O", 0.6435, 0.0612, 0.8281], ["Ge", 0.7911, 0.8786, 0.699], ["Ge", 0.6289, 0.6875, 0.6405], ["Ge", 0.3403, 0.7019, 0.9308], ["Ge", 0.0693, 0.5802, 0.7269], ["O", 0.9613, 0.4674, 0.9613], ["O", 0.0357, 0.6914, 0.6604], ["O", 0.2203, 0.7099, 0.7124], ["Ge", 0.8208, 0.4918, 0.9456], ["O", 0.2818, 0.9814, 0.7336], ["O", 0.3321, 0.1548, 0.8599], ["O", 0.4982, 0.0043, 0.6174], ["O", 0.1877, 0.2321, 0.7986], ["O", 0.2045, 0.85, 0.617], ["O", 0.8352, 0.4513, 0.9112], ["Y", 0.7703, 0.4549, 0.7082], ["Ge", 0.717, 0.3004, 0.891], ["Ge", 0.7721, 0.2475, 0.8317], ["O", 0.8133, 0.6322, 0.6173], ["O", 0.827, 0.9619, 0.9164], ["Ge", 0.1823, 0.1824, 0.6632], ["O", 0.9282, 0.2606, 0.8412], ["O", 0.1847, 0.4303, 0.9677], ["Ge", 0.1556, 0.181, 0.764], ["O", 0.6821, 0.3967, 0.752], ["O", 0.9622, 0.4178, 0.7108], ["O", 0.2112, 0.0385, 0.6631], ["O", 0.7476, 0.1642, 0.8923], ["O", 0.3047, 0.8588, 0.6618], ["Ge", 0.8896, 0.5682, 0.6406], ["O", 0.3076, 0.6637, 0.6163], ["Ge", 0.4894, 0.51, 0.928], ["O", 0.681, 0.8447, 0.9634], ["O", 0.7958, 0.1218, 0.6175], ["O", 0.1397, 0.2397, 0.8584], ["Ge", 0.078, 0.4261, 0.9413]]}, "structure_after_r2scan": {"lattice_angstrom": [[9.567, 5.524, 0.0], [-9.567, 5.524, 0.0], [0.0, 0.0, 48.394]], "sites_fractional": [["Ga", 0.0002, 0.5031, 0.5812], ["Ga", 0.1686, 0.8351, 0.5791], ["Ga", 0.9971, 0.0005, 0.5805], ["Ga", 0.1703, 0.3381, 0.5807], ["Ga", 0.3293, 0.6668, 0.5788], ["Ga", 0.3333, 0.1636, 0.5807], ["Ga", 0.5027, 0.5006, 0.5787], ["Ga", 0.6653, 0.8271, 0.5783], ["Ga", 0.4984, 0.9971, 0.579], ["Ga", 0.6661, 0.3275, 0.5793], ["Ga", 0.8331, 0.6634, 0.5796], ["Ga", 0.8307, 0.1609, 0.5792], ["N", 0.1631, 0.6662, 0.5658], ["N", 0.3343, 1.0, 0.5657], ["N", 0.1673, 0.1682, 0.5677], ["N", 0.336, 0.5027, 0.5662], ["N", 0.4987, 0.8311, 0.5665], ["N", 0.5, 0.331, 0.567], ["N", 0.6692, 0.6638, 0.5652], ["N", 0.8311, 0.9968, 0.5658], ["N", 0.6662, 0.1624, 0.5659], ["N", 0.8323, 0.4958, 0.5667], ["N", 1.0, 0.8342, 0.5675], ["N", 0.9982, 0.3332, 0.5682], ["Ga", 0.1658, 0.6665, 0.526], ["Ga", 0.3335, 0.0003, 0.526], ["Ga", 0.167, 0.1671, 0.527], ["Ga", 0.3337, 0.5003, 0.5262], ["Ga", 0.4998, 0.8331, 0.5261], ["Ga", 0.4998, 0.3328, 0.5265], ["Ga", 0.6672, 0.6661, 0.5256], ["Ga", 0.8333, 0.9997, 0.5259], ["Ga", 0.6667, 0.1661, 0.5259], ["Ga", 0.8335, 0.4995, 0.5264], ["Ga", 0.9999, 0.8336, 0.5267], ["Ga", 0.9999, 0.3339, 0.527], ["N", 0.0, 0.5, 0.5129], ["N", 0.1667, 0.8333, 0.5129], ["N", 0.0, 0.0, 0.5129], ["N", 0.1667, 0.3333, 0.5129], ["N", 0.3333, 0.6667, 0.5129], ["N", 0.3333, 0.1667, 0.5129], ["N", 0.5, 0.5, 0.5129], ["N", 0.6667, 0.8333, 0.5129], ["N", 0.5, 0.0, 0.5129], ["N", 0.6667, 0.3333, 0.5129], ["N", 0.8333, 0.6667, 0.5129], ["N", 0.8333, 0.1667, 0.5129], ["Ga", 0.0, 0.5, 0.4724], ["Ga", 0.1667, 0.8333, 0.4724], ["Ga", 0.0, 0.0, 0.4724], ["Ga", 0.1667, 0.3333, 0.4724], ["Ga", 0.3333, 0.6667, 0.4724], ["Ga", 0.3333, 0.1667, 0.4724], ["Ga", 0.5, 0.5, 0.4724], ["Ga", 0.6667, 0.8333, 0.4724], ["Ga", 0.5, 0.0, 0.4724], ["Ga", 0.6667, 0.3333, 0.4724], ["Ga", 0.8333, 0.6667, 0.4724], ["Ga", 0.8333, 0.1667, 0.4724], ["N", 0.1667, 0.6667, 0.4592], ["N", 0.3333, 1.0, 0.4592], ["N", 0.1667, 0.1667, 0.4592], ["N", 0.3333, 0.5, 0.4592], ["N", 0.5, 0.8333, 0.4592], ["N", 0.5, 0.3333, 0.4592], ["N", 0.6667, 0.6667, 0.4592], ["N", 0.8333, 1.0, 0.4592], ["N", 0.6667, 0.1667, 0.4592], ["N", 0.8333, 0.5, 0.4592], ["N", 0.0, 0.8333, 0.4592], ["N", 1.0, 0.3333, 0.4592], ["Ga", 0.1667, 0.6667, 0.4188], ["Ga", 0.3333, 1.0, 0.4188], ["Ga", 0.1667, 0.1667, 0.4188], ["Ga", 0.3333, 0.5, 0.4188], ["Ga", 0.5, 0.8333, 0.4188], ["Ga", 0.5, 0.3333, 0.4188], ["Ga", 0.6667, 0.6667, 0.4188], ["Ga", 0.8333, 1.0, 0.4188], ["Ga", 0.6667, 0.1667, 0.4188], ["Ga", 0.8333, 0.5, 0.4188], ["Ga", 0.0, 0.8333, 0.4188], ["Ga", 1.0, 0.3333, 0.4188], ["N", 0.0, 0.5, 0.4055], ["N", 0.1667, 0.8333, 0.4055], ["N", 0.0, 0.0, 0.4055], ["N", 0.1667, 0.3333, 0.4055], ["N", 0.3333, 0.6667, 0.4055], ["N", 0.3333, 0.1667, 0.4055], ["N", 0.5, 0.5, 0.4055], ["N", 0.6667, 0.8333, 0.4055], ["N", 0.5, 0.0, 0.4055], ["N", 0.6667, 0.3333, 0.4055], ["N", 0.8333, 0.6667, 0.4055], ["N", 0.8333, 0.1667, 0.4055], ["Ga", 0.0, 0.5, 0.3651], ["Ga", 0.1667, 0.8333, 0.3651], ["Ga", 0.0, 0.0, 0.3651], ["Ga", 0.1667, 0.3333, 0.3651], ["Ga", 0.3333, 0.6667, 0.3651], ["Ga", 0.3333, 0.1667, 0.3651], ["Ga", 0.5, 0.5, 0.3651], ["Ga", 0.6667, 0.8333, 0.3651], ["Ga", 0.5, 0.0, 0.3651], ["Ga", 0.6667, 0.3333, 0.3651], ["Ga", 0.8333, 0.6667, 0.3651], ["Ga", 0.8333, 0.1667, 0.3651], ["N", 0.1667, 0.6667, 0.3519], ["N", 0.3333, 1.0, 0.3519], ["N", 0.1667, 0.1667, 0.3519], ["N", 0.3333, 0.5, 0.3519], ["N", 0.5, 0.8333, 0.3519], ["N", 0.5, 0.3333, 0.3519], ["N", 0.6667, 0.6667, 0.3519], ["N", 0.8333, 1.0, 0.3519], ["N", 0.6667, 0.1667, 0.3519], ["N", 0.8333, 0.5, 0.3519], ["N", 0.0, 0.8333, 0.3519], ["N", 1.0, 0.3333, 0.3519], ["H", 0.3333, 1.0, 0.3308], ["H", 0.1667, 0.1667, 0.3308], ["H", 0.3333, 0.5, 0.3308], ["H", 0.5, 0.8333, 0.3308], ["H", 0.6667, 0.6667, 0.3308], ["H", 0.6667, 0.1667, 0.3308], ["H", 0.8333, 0.5, 0.3308], ["H", 0.0, 0.8333, 0.3308], ["H", 1.0, 0.3333, 0.3308], ["Ga", 0.998, 0.4963, 0.0005], ["Ga", 0.1676, 0.8323, 0.9989], ["Ga", 0.9982, 0.0013, 0.0011], ["Ga", 0.1699, 0.3453, 0.0006], ["Ga", 0.3337, 0.6653, 0.9997], ["Ga", 0.3357, 0.1663, 0.0055], ["Ga", 0.4997, 0.5011, 0.9991], ["Ga", 0.6642, 0.8331, 0.0007], ["Ga", 0.4991, 0.0014, 0.9993], ["Ga", 0.6669, 0.3343, 0.9989], ["Ga", 0.8376, 0.6678, 0.9974], ["Ga", 0.8311, 0.1657, 0.0015], ["N", 0.1644, 0.6649, 0.0124], ["N", 0.3299, 0.9974, 0.0143], ["N", 0.1685, 0.1723, 0.0117], ["N", 0.3394, 0.505, 0.0146], ["N", 0.5008, 0.8374, 0.0139], ["N", 0.5008, 0.3345, 0.013], ["N", 0.6699, 0.6657, 0.0117], ["N", 0.8334, 0.9996, 0.0146], ["N", 0.6653, 0.169, 0.0131], ["N", 0.8342, 0.502, 0.013], ["N", 0.0013, 0.8346, 0.0122], ["N", 0.9976, 0.3319, 0.0142], ["Ga", 0.1665, 0.6663, 0.0531], ["Ga", 0.333, 0.9979, 0.0544], ["Ga", 0.1657, 0.1678, 0.0538], ["Ga", 0.3348, 0.5016, 0.054], ["Ga", 0.5003, 0.8342, 0.0536], ["Ga", 0.502, 0.3353, 0.0539], ["Ga", 0.6677, 0.6666, 0.0527], ["Ga", 0.8326, 0.9998, 0.0542], ["Ga", 0.6662, 0.167, 0.0533], ["Ga", 0.8337, 0.5008, 0.0532], ["Ga", 0.9998, 0.8324, 0.053], ["Ga", 0.9992, 0.3333, 0.054], ["N", 0.0, 0.5, 0.0669], ["N", 0.1667, 0.8333, 0.0669], ["N", 0.0, 0.0, 0.0669], ["N", 0.1667, 0.3333, 0.0669], ["N", 0.3333, 0.6667, 0.0669], ["N", 0.3333, 0.1667, 0.0669], ["N", 0.5, 0.5, 0.0669], ["N", 0.6667, 0.8333, 0.0669], ["N", 0.5, 0.0, 0.0669], ["N", 0.6667, 0.3333, 0.0669], ["N", 0.8333, 0.6667, 0.0669], ["N", 0.8333, 0.1667, 0.0669], ["Ga", 0.0, 0.5, 0.1073], ["Ga", 0.1667, 0.8333, 0.1073], ["Ga", 0.0, 0.0, 0.1073], ["Ga", 0.1667, 0.3333, 0.1073], ["Ga", 0.3333, 0.6667, 0.1073], ["Ga", 0.3333, 0.1667, 0.1073], ["Ga", 0.5, 0.5, 0.1073], ["Ga", 0.6667, 0.8333, 0.1073], ["Ga", 0.5, 0.0, 0.1073], ["Ga", 0.6667, 0.3333, 0.1073], ["Ga", 0.8333, 0.6667, 0.1073], ["Ga", 0.8333, 0.1667, 0.1073], ["N", 0.1667, 0.6667, 0.1206], ["N", 0.3333, 1.0, 0.1206], ["N", 0.1667, 0.1667, 0.1206], ["N", 0.3333, 0.5, 0.1206], ["N", 0.5, 0.8333, 0.1206], ["N", 0.5, 0.3333, 0.1206], ["N", 0.6667, 0.6667, 0.1206], ["N", 0.8333, 1.0, 0.1206], ["N", 0.6667, 0.1667, 0.1206], ["N", 0.8333, 0.5, 0.1206], ["N", 0.0, 0.8333, 0.1206], ["N", 1.0, 0.3333, 0.1206], ["Ga", 0.1667, 0.6667, 0.161], ["Ga", 0.3333, 1.0, 0.161], ["Ga", 0.1667, 0.1667, 0.161], ["Ga", 0.3333, 0.5, 0.161], ["Ga", 0.5, 0.8333, 0.161], ["Ga", 0.5, 0.3333, 0.161], ["Ga", 0.6667, 0.6667, 0.161], ["Ga", 0.8333, 1.0, 0.161], ["Ga", 0.6667, 0.1667, 0.161], ["Ga", 0.8333, 0.5, 0.161], ["Ga", 0.0, 0.8333, 0.161], ["Ga", 1.0, 0.3333, 0.161], ["N", 0.0, 0.5, 0.1742], ["N", 0.1667, 0.8333, 0.1742], ["N", 0.0, 0.0, 0.1742], ["N", 0.1667, 0.3333, 0.1742], ["N", 0.3333, 0.6667, 0.1742], ["N", 0.3333, 0.1667, 0.1742], ["N", 0.5, 0.5, 0.1742], ["N", 0.6667, 0.8333, 0.1742], ["N", 0.5, 0.0, 0.1742], ["N", 0.6667, 0.3333, 0.1742], ["N", 0.8333, 0.6667, 0.1742], ["N", 0.8333, 0.1667, 0.1742], ["Ga", 0.0, 0.5, 0.2147], ["Ga", 0.1667, 0.8333, 0.2147], ["Ga", 0.0, 0.0, 0.2147], ["Ga", 0.1667, 0.3333, 0.2147], ["Ga", 0.3333, 0.6667, 0.2147], ["Ga", 0.3333, 0.1667, 0.2147], ["Ga", 0.5, 0.5, 0.2147], ["Ga", 0.6667, 0.8333, 0.2147], ["Ga", 0.5, 0.0, 0.2147], ["Ga", 0.6667, 0.3333, 0.2147], ["Ga", 0.8333, 0.6667, 0.2147], ["Ga", 0.8333, 0.1667, 0.2147], ["N", 0.1667, 0.6667, 0.2279], ["N", 0.3333, 1.0, 0.2279], ["N", 0.1667, 0.1667, 0.2279], ["N", 0.3333, 0.5, 0.2279], ["N", 0.5, 0.8333, 0.2279], ["N", 0.5, 0.3333, 0.2279], ["N", 0.6667, 0.6667, 0.2279], ["N", 0.8333, 1.0, 0.2279], ["N", 0.6667, 0.1667, 0.2279], ["N", 0.8333, 0.5, 0.2279], ["N", 0.0, 0.8333, 0.2279], ["N", 1.0, 0.3333, 0.2279], ["H", 0.3333, 1.0, 0.249], ["H", 0.1667, 0.1667, 0.249], ["H", 0.3333, 0.5, 0.249], ["H", 0.5, 0.8333, 0.249], ["H", 0.6667, 0.6667, 0.249], ["H", 0.6667, 0.1667, 0.249], ["H", 0.8333, 0.5, 0.249], ["H", 0.0, 0.8333, 0.249], ["H", 1.0, 0.3333, 0.249], ["O", 0.1949, 0.5648, 0.6622], ["O", 0.0286, 0.2885, 0.922], ["O", 0.6657, 0.2214, 0.7151], ["O", 0.4981, 0.9374, 0.7054], ["Y", 0.9433, 0.1754, 0.8859], ["O", 0.1138, 0.5675, 0.818], ["Y", 0.0007, 0.2509, 0.7079], ["Ge", 0.6386, 0.1484, 0.636], ["O", 0.7894, 0.7254, 0.859], ["O", 0.1823, 0.8213, 0.7882], ["O", 0.0504, 0.0068, 0.8906], ["O", 0.6234, 0.7569, 0.7083], ["O", 0.7539, 0.8596, 0.8141], ["O", 0.6071, 0.458, 0.8025], ["Ge", 0.6725, 0.9328, 0.8372], ["O", 0.8211, 0.9811, 0.8599], ["Ge", 0.8696, 0.0393, 0.6389], ["Y", 0.1196, 0.8536, 0.6982], ["O", 0.3479, 0.1535, 0.6183], ["O", 0.5489, 0.2624, 0.9017], ["O", 0.3757, 0.4831, 0.8196], ["O", 0.6708, 0.5934, 0.6626], ["O", 0.5198, 0.4303, 0.8568], ["Ge", 0.822, 0.0032, 0.951], ["Y", 0.3951, 0.2902, 0.8147], ["O", 0.4922, 0.3445, 0.7036], ["O", 0.5543, 0.7811, 0.8544], ["Y", 0.1523, 0.3963, 0.8233], ["Ge", 0.7429, 0.4498, 0.7856], ["Y", 0.5862, 0.6087, 0.8295], ["O", 0.7987, 0.0519, 0.7098], ["O", 0.7737, 0.4333, 0.6631], ["O", 0.4969, 0.1428, 0.6582], ["Ge", 0.1795, 0.6994, 0.6407], ["O", 0.0088, 0.1632, 0.6623], ["O", 0.1724, 0.5837, 0.9213], ["Ge", 0.6554, 0.0766, 0.6984], ["O", 0.1832, 0.861, 0.9609], ["O", 0.3172, 0.3521, 0.6576], ["Ge", 0.446, 0.3119, 0.8831], ["Y", 0.0534, 0.9151, 0.9304], ["O", 0.6704, 0.3758, 0.9622], ["O", 0.045, 0.2384, 0.7495], ["O", 0.187, 0.2129, 0.7014], ["O", 0.9808, 0.0038, 0.9626], ["O", 0.0856, 0.5508, 0.7623], ["O", 0.4593, 0.4791, 0.9626], ["O", 0.6708, 0.8104, 0.6155], ["Ge", 0.1514, 0.0959, 0.8625], ["O", 0.5136, 0.5088, 0.6167], ["O", 0.8288, 0.152, 0.9638], ["O", 0.9481, 0.901, 0.7023], ["O", 0.9556, 0.6547, 0.7223], ["Y", 0.6756, 0.7797, 0.8936], ["O", 0.3692, 0.7407, 0.9655], ["Ge", 0.3476, 0.9731, 0.9418], ["O", 0.4597, 0.6583, 0.9166], ["Y", 0.408, 0.7146, 0.6955], ["Y", 0.48, 0.1919, 0.7386], ["O", 0.7215, 0.3427, 0.8551], ["O", 0.6698, 0.3027, 0.6174], ["O", 0.3782, 0.8698, 0.9177], ["Y", 0.5327, 0.3646, 0.6499], ["O", 0.0611, 0.9722, 0.8349], ["O", 0.0085, 0.5517, 0.6193], ["O", 0.3177, 0.4981, 0.7134], ["Ge", 0.3475, 0.3619, 0.714], ["O", 0.6597, 0.5995, 0.915], ["O", 0.8772, 0.6683, 0.9585], ["O", 0.4548, 0.6401, 0.6543], ["O", 0.3278, 0.2844, 0.7484], ["O", 0.4834, 0.0622, 0.9648], ["O", 0.8964, 0.6096, 0.7921], ["O", 0.2709, 0.0543, 0.9246], ["O", 0.7641, 0.3117, 0.7989], ["O", 0.7298, 0.1345, 0.6649], ["O", 0.1786, 0.373, 0.6176], ["O", 0.7652, 0.9003, 0.6613], ["Ge", 0.0711, 0.6391, 0.7912], ["O", 0.0906, 0.0104, 0.7675], ["Ge", 0.3345, 0.0084, 0.6396], ["O", 0.9842, 0.0171, 0.6178], ["O", 0.3782, 0.1207, 0.7837], ["Ge", 0.2273, 0.9723, 0.7694], ["Ge", 0.8822, 0.8786, 0.8404], ["O", 0.3724, 0.3702, 0.9084], ["Ge", 0.288, 0.5116, 0.6393], ["O", 0.6477, 0.069, 0.8286], ["Ge", 0.7856, 0.8826, 0.6981], ["Ge", 0.6159, 0.6693, 0.6381], ["Ge", 0.3427, 0.7077, 0.9308], ["Ge", 0.068, 0.585, 0.7277], ["O", 0.9603, 0.4702, 0.9611], ["O", 0.0285, 0.6942, 0.6607], ["O", 0.2187, 0.7141, 0.7131], ["Ge", 0.8201, 0.4967, 0.9456], ["O", 0.2776, 0.9859, 0.7344], ["O", 0.3334, 0.1627, 0.8603], ["O", 0.4973, 0.004, 0.6176], ["O", 0.187, 0.2447, 0.7991], ["O", 0.2006, 0.8502, 0.6169], ["O", 0.8363, 0.4606, 0.911], ["Y", 0.7699, 0.457, 0.7085], ["Ge", 0.7179, 0.3083, 0.8912], ["Ge", 0.7744, 0.2555, 0.8319], ["O", 0.8136, 0.6405, 0.6173], ["O", 0.8267, 0.9689, 0.9162], ["Ge", 0.1791, 0.1805, 0.6645], ["O", 0.9302, 0.2696, 0.8421], ["O", 0.1847, 0.4397, 0.9687], ["Ge", 0.1535, 0.1912, 0.7646], ["O", 0.68, 0.4006, 0.7523], ["O", 0.9606, 0.422, 0.7119], ["O", 0.2079, 0.0373, 0.6636], ["O", 0.7521, 0.175, 0.8936], ["O", 0.2995, 0.8553, 0.6615], ["Ge", 0.8816, 0.5713, 0.6412], ["O", 0.2951, 0.6578, 0.6165], ["Ge", 0.4916, 0.5162, 0.9283], ["O", 0.6819, 0.8482, 0.9632], ["O", 0.7933, 0.1227, 0.6177], ["O", 0.1418, 0.2475, 0.8591], ["Ge", 0.0796, 0.4312, 0.9414]]}, "definitions": "The barrier for holes is the channel's valence edge less the insulator's, and that for electrons is the insulator's conduction edge less the channel's. By our own rule, the glass's valence edge passes over one filled level for every 20 anions, which in oxides usually puts it 0.2 to 0.7 eV under the highest, and with nitrogen can put it further. Its conduction edge passes over up to as many empty levels that are spread over fewer than ten atoms.", "run_times": ["r²SCAN and HSE06 on the channel's crystal (4 atoms): 11 s on 16 vCPUs (Intel Xeon).", "melt, quench and vibrations of the glass with PET-MAD, 6 runs (114 atoms): 2,127 to 2,451 s each on 4 vCPUs (AMD EPYC).", "r²SCAN relaxation of the glass in the DFT code, 6 runs (114 atoms): 154 to 641 s each on 16 vCPUs (AMD EPYC).", "levels of the glass in the DFT code, once with HSE06 and twice with dielectric-dependent PBE0, 6 runs (114 atoms): 334 to 1,002 s each on 16 vCPUs (AMD EPYC, Intel Xeon).", "melt and quench of the insulator on the channel with PET-MAD, 10 runs (291 atoms): 1,271 to 1,868 s each on 16 vCPUs (AMD EPYC).", "r²SCAN relaxation of the stack in the DFT code, 10 runs (381 atoms): 328 to 844 s each on 16 vCPUs (AMD EPYC, Intel Xeon)."]}